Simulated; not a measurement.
{"formula": "Nb3SeBr6Cl", "space_group": "P3m1", "property": "Bader charges", "method": {"name": "r²SCAN+rVV10, with Bader's analysis of the density", "program": "our DFT code", "known_error": "In our tests on over 100 crystals, our DFT code's and VASP's mean charges of an element differed by 0.01 e in the median, and by about 0.3 e at most, in perchlorates, where our DFT code's match a calculation with all the electrons."}, "notes": ["Sites are numbered by element in the order of the structure's list, and are given only where an element's atoms differ by 0.05 e or more.", "A Bader charge is not an oxidation state: in a salt it's usually smaller, and in an alloy it also counts how the atoms share the space.", "Our own script averages the atoms' charges, and gives any maximum of the density on a bond between two like atoms of a non-metal or metalloid to those atoms."], "caution": "The crystal's structure or ground state is in some doubt; see the notes after the results.", "values": {"mean_charges_e": {"Nb": 1.51, "Se": -0.69, "Br": -0.53, "Cl": -0.68}, "charges_of_unlike_sites_e": {"Br1": -0.56, "Br2": -0.49}, "mean_basin_volumes_Å3": {"Nb": 14.0, "Se": 27.2, "Br": 30.6, "Cl": 26.9}}, "structure": {"cell": {"a": 7.079, "c": 6.443}, "sites": [["Nb", "3d", 0.1369, 0.8631, 0], ["Se", "1a", 0, 0, 0.29], ["Br", "3d", 0.5018, 0.4982, 0.2259], ["Br", "3d", 0.83, 0.17, 0.7372], ["Cl", "1b", "1/3", "2/3", 0.8051]], "relaxed_in": "r²SCAN+rVV10", "starting_structure": "a calculated one, made by putting other elements into a structure from the Materials Project or the Crystallography Open Database and relaxing it with the learned potential PET-OMat"}, "ground_state": {"method": "r²SCAN+rVV10", "program": "our DFT code", "energy_above_hull_meV_per_atom": 9, "magnetic_order": "none"}, "notes_on_the_results": {"notes": ["The remaining notes are on the crystal's structure and ground state.", "At its size, the gap in r²SCAN+rVV10 is typically 20 to 40% too narrow, by our tests, and can be under half the real one."]}, "run_times": {"this_property": ["Our DFT code, r²SCAN+rVV10 single point with Bader charges (11 atoms, 162 k-points): 44 s on 4 vCPUs (Intel Xeon)."]}}